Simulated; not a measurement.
{"formula": "Tl2HgNpCl8", "space_group": "P2/m", "property": "magnetic ground state among collinear orders", "method": {"name": "r²SCAN+U (U = 1 eV on Np)", "program": "dft", "known_error": "Our tests don't give its error for the magnetic order of a compound of Np or Pu, and it can choose the wrong order, or give one to a crystal that really has none."}, "notes": ["The moments are spins alone, and a site's is that within a sphere whose radius is about 0.4 of its atom's shortest bond.", "The values with spin–orbit coupling rest on a further run, with no atom moved and the spins started along c. All the others leave it out. A small change in an actinide's spin doesn't show that the coupling matters little.", "The moments on neptunium are the spins alone, without the orbital moment, which opposes the spin and is usually as large or larger. The real moments on neptunium, and their order, may be quite different, or they may vanish.", "With spin–orbit coupling a gap in r²SCAN+U is usually too narrow, so it needn't be nearer the real one than the gap without."], "caution": "Some of these results are doubtful; see the notes after them.", "structure": {"cell": {"a": 6.71, "b": 9.091, "c": 6.68, "beta": 94.32}, "sites": [["Tl", "2i", 0, 0.2483, 0], ["Hg", "1g", 0.5, 0, 0.5], ["Np", "1h", 0.5, 0.5, 0.5], ["Cl", "2m", 0.3098, 0, 0.1962], ["Cl", "2n", 0.2796, 0.5, 0.1571], ["Cl", "4o", 0.2735, 0.291, 0.6292]], "relaxed_in": "r²SCAN+U (U = 1 eV on Np)", "starting_structure": "a calculated one from the Alexandria database"}, "values": {"magnetic_order": "ferromagnetic", "kind_of_order_is_decided_in_this_method": false, "net_moment_μB_per_formula_unit": 3.0, "magnetisation_T": 0.086, "site_moments_μB": {"Np": 2.88}, "with_spin_orbit": {"sizes_of_spin_moments_μB": {"Np": 2.74}, "net_spin_moment_μB_per_formula_unit": 2.87}, "without_it_on_the_same_k_points": {"sizes_of_spin_moments_μB": {"Np": 2.88}, "net_spin_moment_μB_per_formula_unit": 3.0}, "list_of_orders": [{"order": "spins opposed in none of the Np–Np pairs at 6.68 Å, all at 6.71 Å and none at 9.09 Å", "energy_meV_per_magnetic_atom": -0.1}, {"order": "spins opposed in none of the Np–Np pairs at 6.68 Å, all at 6.71 Å and all at 9.09 Å", "energy_meV_per_magnetic_atom": -0.1}, {"order": "spins opposed in all of the Np–Np pairs at 6.68 Å, all at 6.71 Å and none at 9.09 Å", "energy_meV_per_magnetic_atom": -0.1}, {"order": "spins opposed in all of the Np–Np pairs at 6.68 Å, all at 6.71 Å and all at 9.09 Å", "energy_meV_per_magnetic_atom": 0.0}, {"order": "parallel spins", "energy_meV_per_magnetic_atom": 0}]}, "ground_state": {"method": "r²SCAN+U", "program": "dft", "energy_above_hull_meV_per_atom": 29}, "notes_on_the_results": {"notes": ["By their coarse meshes of k-points, the list's energies can be several meV off.", "The lowest orders that were compared lie within 1 meV per magnetic atom of each other, so in this method the crystal would order only below about 10 K, if at all, unless other pairs of spins couple more strongly.", "The magnetic order is undecided, since the lowest states are too close to rank with confidence. One of them has opposed spins and no net moment, and the values are for another.", "This is the lowest state found from nine collinear starts. The list's distances and energies, per Np, are from rougher runs with fewer k-points, on the structure relaxed from parallel spins. With the full k-points, and relaxed only where that promised a gain, the best other state lies within 0.1 meV per Np of it. In the rougher runs, an opposed order at −0.1 meV per Np has a gap in r²SCAN+U that is 0.14 eV wider than parallel spins'. The list leaves out further states, from 0.0 up.", "The electrons with a U may settle in several states, and this is the lowest that a search found in this cell."]}}